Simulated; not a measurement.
{"formula": "Y2PtAu3", "space_group": "Pmm2", "property": "relaxed structure and formation energy", "method": {"name": "r²SCAN", "program": "dft", "known_error": "On alloys and other crystals with few anions or none in our tests, it missed measured formation enthalpies by 0.05 eV per atom and volumes by 1.5% on average. Its competing phases and elements may have used any of our builds. Put on one zero, their energies agreed within 0.13 meV per atom in nine of ten, but about one magnetic run in fifty ended in another state."}, "notes": ["A learned potential took the relaxation's first steps, and DFT finished it. No distortion of lower symmetry was looked for, except any that an order of spins or orbitals brings, so the crystal may be unstable against one.", "The values with spin–orbit coupling rest on a further run, with no atom moved. All the others leave it out.", "The hull is built from a list of measured and predicted phases of these elements, in the same method. Most of those were relaxed by a learned potential and then loosely by DFT, which in a few left the potential's cell as it was.", "In our tests the cohesive energies of 22 transition metals missed by 0.4 eV per atom on average, and a compound carries its elements' errors in proportion.", "The states at the Fermi level are averaged over about 0.1 eV.", "A label such as Y1 counts that element's sites, in the structure's order.", "The formation energy is relative to hcp Y (ferromagnetic in r²SCAN, unlike the real metal; the moments lower that metal by about 40 meV per Y atom), fcc Pt and fcc Au.", "Our list of phases has no other structure of this formula, so none was compared."], "values": {"formation_energy_eV_per_atom": -0.873, "energy_above_hull_meV_per_atom": 120, "cohesive_energy_eV_per_atom": 4.9, "band_gap_eV": 0.0, "states_at_fermi_level_per_eV_per_atom": 0.62, "unenhanced_sommerfeld_coefficient_mJ_per_K2_per_mol_of_atoms": 1.45, "density_g_per_cm3": 12.44, "volume_Å3_per_atom": 21.44, "magnetic_order": "none", "formation_energy_with_spin_orbit_eV_per_atom": -0.878, "band_gap_with_spin_orbit_eV": 0.0, "states_at_fermi_level_with_spin_orbit_per_eV_per_atom": 0.64, "dimensions_of_bonding": 3, "is_polar": true, "nearest_neighbours_Å": {"Au–Au": 2.66, "Pt–Au": 2.68, "Y–Pt": 2.94, "Y–Au": 3.02}, "neighbours": {"Y1": "2 Pt at 2.94 Å, 10 Au (4 at 3.15, 2 at 3.24 and 4 at 3.34 Å) and 2 Y at 3.45 Å", "Y2": "8 Au (2 at 3.02, 2 at 3.15 and 4 at 3.29 Å), 4 Pt at 3.19 Å and 2 Y at 3.45 Å", "Pt": "3 Au (1 at 2.68 and 2 at 2.70 Å), 6 Y (2 at 2.94 and 4 at 3.19 Å) and 2 Pt at 3.45 Å", "Au1": "4 Au (2 at 2.66 and 2 at 3.45 Å), 1 Pt at 2.68 Å and 6 Y (2 at 3.24 and 4 at 3.29 Å)", "Au2": "3 Au (1 at 2.68 and 2 at 3.45 Å), 2 Pt at 2.70 Å and 6 Y (2 at 3.02 and 4 at 3.15 Å)", "Au3": "5 Au (2 at 2.66, 1 at 2.68 and 2 at 3.45 Å) and 6 Y (2 at 3.15 and 4 at 3.34 Å)"}, "lowest_mixture_of_other_formulas": [{"formula": "YAu2", "space_group": "I4/mmm", "share_of_atoms": 0.75, "formation_energy_eV_per_atom": -0.919, "structure_is_from": "the Materials Project"}, {"formula": "YPt2", "space_group": "Cmcm", "share_of_atoms": 0.25, "formation_energy_eV_per_atom": -1.216, "structure_is_from": "our own calculations"}], "energy_above_that_mixture_meV_per_atom": 120}, "structure": {"cell": {"a": 3.451, "b": 4.775, "c": 7.809}, "sites": [["Y", "1a", 0, 0, 0], ["Y", "1b", 0, 0.5, 0.4616], ["Pt", "1c", 0.5, 0, 0.3051], ["Au", "1c", 0.5, 0, 0.6489], ["Au", "1d", 0.5, 0.5, 0.1434], ["Au", "1d", 0.5, 0.5, 0.7997]], "relaxed_in": "r²SCAN", "before_relaxation": {"source": "a calculated one from the Alexandria database", "space_group": "Pmm2", "cell": {"a": 3.498, "b": 4.865, "c": 7.774}, "sites": [["Y", "1a", 0, 0, 0], ["Y", "1b", 0, 0.5, 0.4617], ["Pt", "1c", 0.5, 0, 0.3015], ["Au", "1c", 0.5, 0, 0.6501], ["Au", "1d", 0.5, 0.5, 0.145], ["Au", "1d", 0.5, 0.5, 0.7965]]}}, "notes_on_the_results": {"notes": ["The YPt₂ in the mixture lies 45 meV per atom below a measured form, which is in space group Fd-3m (COD 2310882).", "No lower state came from starting with parallel or opposed spins."]}, "run_times": {"relaxation_and_ground_state": ["The learned potential PET-MAD, first guess at the structure, which DFT may not use (6 atoms): 8 s on 4 vCPUs (AMD EPYC).", "r²SCAN single point, 12 runs: from 6 s (6 atoms, 105 k-points, spin-polarised) to 54 s (12 atoms, 140 k-points, spin-polarised, light settings) on 4 vCPUs, summing to 6.3 min.", "r²SCAN relaxation (6 atoms, 288 k-points, 7 steps): 46 s on 4 vCPUs (Intel Xeon).", "r²SCAN relaxation (6 atoms, 700 k-points, 5 steps): 28 s on 16 vCPUs (Intel Xeon).", "r²SCAN single point with band energies (6 atoms, 360 k-points, bands at 302 k-points): 10 s on 16 vCPUs (Intel Xeon).", "r²SCAN single point with density of states (6 atoms, 144 k-points, 1,152-point k-mesh for the density of states): 32 s on 4 vCPUs (Intel Xeon).", "r²SCAN+SOC single point with density of states (6 atoms, 144 k-points, 1,152-point k-mesh for the density of states): 63 s on 16 vCPUs (Intel Xeon).", "Together these used 58 vCPU-minutes."]}}